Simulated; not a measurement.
{"formula": "BaCa2Ti2H14", "space_group": "I4/mmm", "property": "orbital make-up of the electronic states", "method": {"name": "r²SCAN, with Löwdin's projections of the states", "program": "our DFT code", "known_error": "In our tests on 61 crystals, our DFT code and VASP agreed within 0.05 eV on a centre and 1 point on a share nine times in ten, but another choice of orbitals often changes a share by 10 to 60% of itself, and typically moves a centre by 0.1 eV, or by 0.3 for an early metal's d and 0.7 for a metal's p."}, "notes": ["Our DFT code projects the states on free atoms' orbitals, made orthogonal by Löwdin's method, and our own script averages over energy, so counts and shares are approximate.", "A shell's centre is the mean energy of the middle 80% of its filled states, over all its element's atoms, and its marks are the means around their 10% and 90% points. Its count includes its share of the bonds, so a formally empty shell has one too.", "Energies are from the valence-band top, and states are counted down to −12 eV, or −17 for Ba 5p and Ti 3d. A shell may have gaps between its marks, so its centre is a mean and needn't be a level. Weight in a distant band can pull a mark far out, and the centre too.", "The shares of the highest filled and the lowest empty state are means over any states that are degenerate with them. Those within 0.3 eV can differ, since a flatter band nearby can outweigh that state.", "The rest of the states lies in shells that aren't named, such as most elements' outer s, or in no orbital, as between the atoms. Most metals' empty p shells aren't projected on, so their neighbours' counts and shares take in part of that weight.", "The empty d shells of Ba and Ca are projected on for the shares, and not for the counts.", "The d shells of Ba and Ca are wide enough to take in part of the neighbours' states, so their weight in the filled states can be too high.", "These states are calculated without spin–orbit coupling, which would split Ba 5p.", "The remaining notes are on the crystal's structure and ground state.", "The gap in r²SCAN is typically 20 to 30% too narrow, by our tests."], "structure": {"cell": {"a": 5.191, "c": 13.646}, "sites": [["Ba", "2a", 0, 0, 0], ["Ca", "4d", 0, 0.5, 0.25], ["Ti", "4e", 0, 0, 0.4039], ["H", "4e", 0, 0, 0.2703], ["H", "8j", 0.2392, 0.5, 0], ["H", "16m", 0.2345, 0.2345, 0.3585]], "relaxed_in": "r²SCAN", "starting_structure": "a calculated one from the Open Quantum Materials Database"}, "values": {"filled_shells": {"Ba 5p": {"electrons_per_atom": 6.0, "centre_eV": -11.9, "lower_mark_eV": -12.0, "upper_mark_eV": -10.9}, "Ti 3d": {"electrons_per_atom": 3.0, "centre_eV": -1.9, "lower_mark_eV": -3.1, "upper_mark_eV": -0.8}, "H 1s": {"electrons_per_atom": 1.4, "centre_eV": -2.69, "lower_mark_eV": -5.0, "upper_mark_eV": -1.2}}, "shares_within_0.3_eV_of_the_valence_band_top_percent": {"Ti 3d": 53, "H 1s": 45, "Ca 3d": 1, "the rest": 1}, "shares_within_0.3_eV_of_the_conduction_band_bottom_percent": {"Ti 3d": 81, "Ca 3d": 9, "Ba 5d": 1, "H 1s": 1, "the rest": 8}, "shares_of_the_highest_filled_state_percent": {"Ti 3d": 55, "H 1s": 43, "Ca 3d": 1}, "shares_of_the_lowest_empty_state_percent": {"Ti 3d": 76, "Ca 3d": 12, "the rest": 12}}, "ground_state": {"method": "r²SCAN", "program": "our DFT code", "energy_above_hull_meV_per_atom": 0, "magnetic_order": "none"}, "notes_on_the_results": {"notes": ["The highest energy at which Ba 5p holds most of the states is −11.81 eV, and the next band begins 4.70 eV above that."]}, "run_times": {"this_property": ["Our DFT code, r²SCAN single point with density of states, 2 runs (19 atoms, 5×5×5 k-mesh, 12×12×12 k-mesh for the density of states): 10 to 13 s each on 16 vCPUs (AMD EPYC).", "Of these, the runs added for the analysis of the shells (methods run: r²SCAN) used 2.7 vCPU-minutes.", "Of these, the runs added for the analysis of the band edges (methods run: r²SCAN) used 3.5 vCPU-minutes.", "A calculation may also rest on runs that weren't added for it."]}}